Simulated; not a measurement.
{"title": "GaF leaving (*N)₂(*NH)GaF, on bare GaN(10-10) (after 1 HF)", "sort": "desorption of a product", "process": "chemical etching, by neutral molecules or atoms in a vacuum, with no ions, light or solvent", "equation": "(*N)₂(*NH)GaF → the surface without it + GaF(g)", "notation": "A star marks an atom that is bound to the rest of the solid, a dot a dangling bond, and (g) one molecule or atom in the gas.", "surface": "bare GaN(10-10). The surface had already been through *Ga + *N + HF(g) → *Ga–F + *N–H. Each earlier step gave the lowest such product that a search found, whatever its barrier.", "series": [{"series": "A surface atom desorbs with its end groups (the earlier steps: 1 × HF on one cation; what leaves with it: F)", "what_changes": "the surface and its site", "here": "bare GaN(10-10); Ga"}, {"series": "A surface atom desorbs with its end groups (the surface: bare GaN(10-10); the earlier steps: 1 × HX on one Ga; what leaves with it: X; the atom: Ga)", "what_changes": "the halogen X", "here": "F"}], "method": {"slab": "The slab was cut from the bulk crystal, with 4 bilayers and a bare, relaxed back. The lowest 2 are held. For this record DFT relaxed all but the 48 held atoms of the slab's 98 (Ga₄₈N₄₈HF), in a periodic cell of 10.85 by 10.35 Å at 118° (0.99 nm²) that is 25 Å high. The cell's sides and the held atoms' places were set beforehand, with our DFT code, another plane-wave PAW code.", "dft": "Plane-wave PAW DFT in VASP 6.6.1, with a cutoff of 500 eV, the Γ point alone, Gaussian smearing of 0.01 eV and a dipole correction. Each gas is one molecule in a box, at the same cutoff. The PAW datasets are VASP's F_GW_new, Ga_d, H_GW and N_GW_new, whose projectors are applied in real space on slabs. Structures were converged on r²SCAN+rVV10's own forces, to 0.03 eV/Å unless a doubt says otherwise, by our optimiser, in which a learned potential only chooses the next point. Each energy is then a single point from a fresh start, with its total moment held at a whole number. Where a closed shell on a slab had orbitals that polarise easily, or a narrow gap, a start with opposed moments was tried too, and a triplet if that won, if the gap was narrow or, in r²SCAN+rVV10, if one atom had filled and empty levels close together. A molecule with a small gap was tried at other total moments. Other methods began from r²SCAN+rVV10's moments, and on a slab kept an open shell's total. The lowest state is given, and that search can miss a lower one. The values in HSE06-D3(BJ), rev-vdW-DF2 and RPBE are such single points on r²SCAN+rVV10's structures, and not those methods' own minima or saddles. RPBE has no dispersion term, so can put a state that dispersion binds, as it does a large adsorbed molecule, far too high. Short launches in RPBE start each run, seed its spins, and print the charges of r²SCAN+rVV10's orbitals, which they then hold still. Their energies and forces, of which VASP can warn, aren't used. HSE06's exact exchange is on VASP's coarser grid (PRECFOCK = Fast), which by an estimate puts about 1% of such cases off by 0.02 to 0.05 eV, or over 10% of a small value.", "search": "Paths were searched with the potential PET-MAD (PET-MAD-S 1.6, learned from r²SCAN without spin), with D3(BJ) added. From 1 choice of reacting atoms it relaxed 95 poses with the bonds half made, tried to climb from 1 of them to saddles, and drove the bonds from 10 other starts, and found 8 paths, repeats included. 5 of the lowest paths were then tried in DFT. The record gives the lowest, preferring those without side reactions. Each saddle has a negative curvature in DFT, and was followed down on both sides. A lower path, or another reaction altogether, may exist. Beside those counts, a second search from 21 new starts, with another learned potential, offered DFT two further paths. The lowest product was also sought by a second search, from new starts.", "zero_point_terms": "They are harmonic, from the vibrations of 14 atoms at and around the reacting bonds, with all the others held. DFT's are from central differences of 0.03 Å, which soften the turning of an X–H, so that a free H₂'s or HF's reads up to about 200i cm⁻¹. "}, "known_errors": ["This sort of step hasn't been checked against measurements. Where 17 saddles from the same search were set against experiments, mostly for small molecules on silicon and metals, r²SCAN+rVV10's energy from the gas was off by 0.38 eV on average (70% of their mean size), and too low in 16. These checks, and any counts of repeated searches, are from calculations in our DFT code, another code. The quickest 26 of 28 steps that were searched afresh in both codes had the same sort of outcome, though in one a search found only a part of the path. Their r²SCAN+rVV10 barriers and other energies differed by a mean 0.018 eV (under 2%), and by at most 0.05 eV but for two reaction energies (0.13 and 0.28 eV), whose searches probably found different products. The other 2 weren't compared.", "In a random 44 steps with a whole barrier, a harder search from another seed moved that by a mean 0.04 eV (3%), and lowered no highest saddle by over 0.05 eV, but in two it found only a barrier 0.3 or 0.5 eV (5 or 48%) higher. Of eight with a partial or stray path, it lowered one by 1.05 eV (75% of those barriers' mean). Of 11 with no barrier, it gave a saddle in one. ", "Energies are electronic ones, extrapolated to no smearing, with no zero-point, thermal or entropy terms and no spin–orbit coupling. They hold for this slab and coverage, and the slab's size wasn't varied for this case.", "A surface that earlier steps prepared may not be in its lowest form. "], "doubts": ["Some of these results are doubtful; see the notes after them."], "reacting_bonds": {"mechanism_searched": "The reacting Ga atom and its F are drawn away from every atom that holds them. They may rest on others before they desorb.", "site_and_mechanism": "directly", "bonds_to_break": ["Ga85–N79", "Ga85–N81", "Ga85–N91"]}, "outcome": "One saddle was found on the path. The step's largest rise is from the surface before the step to the products apart. The group first moves to another site (Ga85–N92 and Ga85–N94 formed), so the saddles are those of that move, and not of its leaving.", "values": [{"quantity": "barrier, for a move to another site", "definition": "The energy of the saddle less that of the surface before the step.", "eV": {"r²SCAN+rVV10": 3.7, "HSE06-D3(BJ)": 3.84, "rev-vdW-DF2": 3.36, "RPBE": 2.99}, "agreement": "The slab's 3 methods with dispersion span 0.48 eV, or 13% of r²SCAN+rVV10's value.", "zero_point_term_to_add_eV": {"r²SCAN+rVV10": -0.07}}, {"quantity": "reverse barrier, for a move to another site", "definition": "The energy of the saddle less that of the path's end.", "eV": {"r²SCAN+rVV10": 0.1, "HSE06-D3(BJ)": 0.13, "rev-vdW-DF2": 0.1, "RPBE": 0.15}, "agreement": "The slab's 3 methods with dispersion span 0.03 eV.", "zero_point_term_to_add_eV": {"r²SCAN+rVV10": -0.02}}, {"quantity": "largest rise", "definition": "Each method's own largest rise from one state to a later one, between the reactants and the products, among the states that it calculated. In r²SCAN+rVV10 it's from the surface before the step to the products apart.", "eV": {"r²SCAN+rVV10": 6.49, "HSE06-D3(BJ)": 7.0, "rev-vdW-DF2": 5.76, "RPBE": 4.87}, "agreement": "The slab's 3 methods with dispersion span 1.24 eV, or 19% of r²SCAN+rVV10's value.", "zero_point_term_to_add_eV": {"r²SCAN+rVV10": -0.12}}, {"quantity": "reaction energy", "definition": "The energy of the products apart less that of the surface before the step. It's negative where the step releases energy. The surface after is the lowest of 2 relaxed forms.", "eV": {"r²SCAN+rVV10": 6.49, "HSE06-D3(BJ)": 7.0, "rev-vdW-DF2": 5.76, "RPBE": 4.87}, "agreement": "The slab's 3 methods with dispersion agree on the sign, and span 1.24 eV, or 19% of r²SCAN+rVV10's value. RPBE, without dispersion, has the same sign as r²SCAN+rVV10.", "zero_point_term_to_add_eV": {"r²SCAN+rVV10": -0.12}}, {"quantity": "reaction energy before anything leaves, for a move to another site", "definition": "The energy of the path's end less that of the surface before the step.", "eV": {"r²SCAN+rVV10": 3.59, "HSE06-D3(BJ)": 3.71, "rev-vdW-DF2": 3.26, "RPBE": 2.84}, "agreement": "The slab's 3 methods with dispersion agree on the sign, and span 0.45 eV, or 13% of r²SCAN+rVV10's value. RPBE, without dispersion, has the same sign as r²SCAN+rVV10.", "zero_point_term_to_add_eV": {"r²SCAN+rVV10": -0.06}}, {"quantity": "desorption energy of what leaves", "definition": "The energy of the products apart less that of the path's end. It includes the surface's relaxation afterwards, and no barrier to it was searched for.", "eV": {"r²SCAN+rVV10": 2.9, "HSE06-D3(BJ)": 3.29, "rev-vdW-DF2": 2.5, "RPBE": 2.03}, "agreement": "The slab's 3 methods with dispersion agree on the sign, and span 0.79 eV, or 27% of r²SCAN+rVV10's value. RPBE, without dispersion, has the same sign as r²SCAN+rVV10.", "zero_point_term_to_add_eV": {"r²SCAN+rVV10": -0.06}}], "notes": ["A separate search over sites and conformers found no product of this equation alone that lies more than 0.05 eV below this path's."], "states": {"about": "All of these are r²SCAN+rVV10's, unless a key names another method. An atom's number is its place in the cell, and a bonded neighbour is any atom within about 1.3 times the sum of the covalent radii, which at a saddle can be a mere contact. Energies count from the surface before the step, with any arriving gas far away. An imaginary wavenumber is from DFT's curvature along a direction that the optimiser's model gave, so its size is roughly a lower limit. Stiff vibrations are the harmonic ones above 1300 cm⁻¹, of the atoms around the reacting bonds alone. An atom's moment is that within its Voronoi cell. A slab's gap and edges are those of the whole thin slab at its k-points, surface states and underside included, so they aren't the material's own. Where a molecule has no bound empty level, its LUMO is a state of its box. The dipole is the whole cell's, and is positive where its positive end is on top. Bader's charges are from VASP's smooth valence density, in basins that critic2 found, and in tests lay up to 0.23 e from those of our DFT code (about 6% of Si's, and 10% of H's). ", "in_order": [{"state": "the surface before the step", "is": "a minimum", "energy_eV": 0.0, "lengths_Å": {"Ga85–N79": 1.93, "Ga85–N81": 1.93, "Ga85–N91": 1.95}, "stiff_vibrations_per_cm": [3430], "bonded_neighbours_Å": {"N79": "Ga90 1.89, Ga85 1.93, Ga73 1.94, Ga61 1.97", "N81": "Ga87 1.89, Ga85 1.93, Ga75 1.95, Ga63 1.97", "Ga85": "F97 1.78, N81 1.93, N79 1.93, N91 1.95", "N91": "H98 1.02, Ga76 1.94, Ga74 1.94, Ga85 1.95"}, "bader_charges_e": {"N79": -1.6, "N81": -1.6, "Ga85": 1.76, "N91": -1.52}, "gap_eV": {"r²SCAN+rVV10": 1.98, "HSE06-D3(BJ)": 2.89}, "band_edges_from_the_vacuum_eV": {"r²SCAN+rVV10": {"highest_filled": -6.35, "lowest_empty": -4.37}, "HSE06-D3(BJ)": {"highest_filled": -6.82, "lowest_empty": -3.93}}, "dipole_e_Å": -0.26}, {"state": "the path's start", "is": "a minimum", "energy_eV": 0.0, "lengths_Å": {"Ga85–N79": 1.93, "Ga85–N81": 1.93, "Ga85–N91": 1.95}}, {"state": "the saddle", "is": "a saddle", "energy_eV": 3.7, "lengths_Å": {"Ga85–N79": 3.92, "Ga85–N81": 2.35, "Ga85–N91": 5.42}, "stiff_vibrations_per_cm": [3473], "bonded_neighbours_Å": {"N79": "Ga90 1.83, Ga73 1.88, Ga61 1.90", "N81": "Ga87 1.87, Ga75 1.91, Ga63 2.01, Ga85 2.35", "Ga85": "F97 1.74, N92 1.93, N94 2.05, N81 2.35", "N91": "H98 1.02, Ga76 1.94, Ga74 1.95, Ga86 2.15"}, "bader_charges_e": {"N79": -1.54, "N81": -1.56, "Ga85": 1.7, "N91": -1.47}, "gap_eV": {"r²SCAN+rVV10": 1.61, "HSE06-D3(BJ)": 2.52}, "dipole_e_Å": -0.01, "other_bonds_since_the_reactants": "Ga85–N92, Ga85–N94 and Ga86–N91 formed"}, {"state": "the path's end", "is": "a minimum", "energy_eV": 3.59, "lengths_Å": {"Ga85–N79": 4.45, "Ga85–N81": 3.22, "Ga85–N91": 4.87}, "stiff_vibrations_per_cm": [3479], "bonded_neighbours_Å": {"N79": "Ga90 1.83, Ga73 1.88, Ga61 1.90", "N81": "Ga87 1.84, Ga75 1.85, Ga63 1.92", "Ga85": "F97 1.74, N92 1.89, N94 1.94", "N91": "H98 1.02, Ga76 1.95, Ga74 1.95, Ga86 2.11"}, "bader_charges_e": {"N79": -1.53, "N81": -1.54, "Ga85": 1.66, "N91": -1.48}, "gap_eV": {"r²SCAN+rVV10": 1.51, "HSE06-D3(BJ)": 2.4}, "dipole_e_Å": 0.04, "other_bonds_since_the_reactants": "Ga85–N92, Ga85–N94 and Ga86–N91 formed"}, {"state": "the surface after the step", "is": "a minimum", "stiff_vibrations_per_cm": [3486], "bonded_neighbours_Å": {"N79": "Ga90 1.86, Ga73 1.89, Ga61 1.93", "N81": "Ga87 1.86, Ga75 1.90, Ga63 1.93", "N91": "H98 1.02, Ga74 1.96, Ga76 1.96, Ga86 2.07"}, "bader_charges_e": {"N79": -1.39, "N81": -1.38, "N91": -1.48}, "moments_muB": {"cell": 2.0, "N92": 0.89, "N81": 0.39, "N79": 0.37}, "gap_eV": {"r²SCAN+rVV10": 0.5, "HSE06-D3(BJ)": 1.06}, "band_edges_from_the_vacuum_eV": {"r²SCAN+rVV10": {"highest_filled": -5.53, "lowest_empty": -5.03}, "HSE06-D3(BJ)": {"highest_filled": -5.8, "lowest_empty": -4.75}}, "dipole_e_Å": 0.19, "other_bonds_since_the_reactants": "Ga86–N91 formed"}, {"state": "the leaving gas", "is": "a molecule of GaF", "bonded_neighbours_Å": {"Ga85": "F97 1.79"}, "bader_charges_e": {"Ga85": 0.75}, "homo_lumo_gap_eV": {"r²SCAN+rVV10": 5.22, "HSE06-D3(BJ)": 5.77}}]}, "structures": {"about": "Positions in Å of the reacting groups and the atoms that hold them, with the vacuum along +z. The minima and saddles are r²SCAN+rVV10's. The slab is periodic in its plane, so two bonded atoms may be printed a cell apart.", "the path's start": "Ga61 -3.69 6.83 12.38; Ga63 -0.93 8.33 12.38; Ga73 -2.48 4.55 14.34; Ga74 -4.97 9.06 14.28; Ga75 0.33 6.07 14.34; Ga76 -2.10 10.62 14.28; N79 -3.39 6.27 14.24; N81 -0.62 7.77 14.25; Ga85 -2.30 7.57 15.17; Ga86 0.08 3.19 14.85; Ga87 0.40 9.22 14.90; Ga90 -5.16 6.20 14.90; N91 -3.24 9.28 15.11; N92 -0.77 4.75 15.11; N94 2.02 6.27 15.15; F97 -2.14 7.25 16.91; H98 -3.36 9.51 16.10", "the saddle": "Ga61 -3.68 6.84 12.48; Ga63 -0.96 8.31 12.49; Ga73 -2.47 4.63 14.40; Ga74 -5.02 9.13 14.36; Ga75 0.40 5.99 13.88; Ga76 -2.14 10.68 14.34; N79 -3.39 6.27 14.26; N81 -0.46 7.64 14.33; Ga85 0.05 6.25 16.16; Ga86 0.26 2.90 15.00; Ga87 0.38 9.21 14.89; Ga90 -5.10 6.25 14.90; N91 -3.68 10.12 15.38; N92 -0.59 4.72 15.16; N94 1.88 6.26 15.23; F97 -0.19 7.06 17.69; H98 -3.42 9.68 16.26", "the path's end": "Ga61 -3.66 6.83 12.48; Ga63 -0.95 8.33 12.43; Ga73 -2.47 4.60 14.42; Ga74 -5.01 9.09 14.35; Ga75 0.29 6.07 14.01; Ga76 -2.11 10.64 14.30; N79 -3.37 6.24 14.27; N81 -0.53 7.73 14.20; Ga85 0.46 5.65 16.45; Ga86 0.29 2.81 14.97; Ga87 0.36 9.19 14.87; Ga90 -5.08 6.22 14.90; N91 -3.66 10.08 15.35; N92 -0.55 4.63 15.23; N94 1.90 6.20 15.27; F97 0.37 6.04 18.15; H98 -3.40 9.64 16.23"}, "notes_on_the_results": {"doubts": ["The total spin changes between the path's end and the products apart. The crossing between the spin states wasn't calculated, and may lie higher or slow the step."]}, "run_times": ["search for the lowest product with the learned potential PET-MAD and D3(BJ), 2 runs (98 atoms): 206 to 227 s each on 16 vCPUs (AMD EPYC).", "r²SCAN+rVV10 relaxation in VASP, with the learned potential PET-MAD choosing the steps, 3 runs (96 to 98 atoms): 533 to 744 s each on 16 vCPUs (AMD EPYC).", "r²SCAN+rVV10 single point in VASP, after a rough start in RPBE, 14 runs (96 to 98 atoms): 222 to 7,778 s each on 32 vCPUs (AMD EPYC, Intel Xeon).", "r²SCAN+rVV10 relaxation of a molecule in VASP, with the learned potential PET-MAD choosing the steps, 2 runs (2 atoms): 112 to 131 s each on 8 vCPUs (AMD EPYC, Intel Xeon).", "r²SCAN+rVV10 single point of a molecule in VASP, after a rough start in RPBE, 2 runs (2 atoms): 94 to 139 s each on 8 vCPUs (AMD EPYC, Intel Xeon).", "relaxations with the learned potential PET-MAD and D3(BJ) (98 atoms): 145 s on 8 vCPUs (AMD EPYC).", "search for the step's paths with the learned potential PET-MAD and D3(BJ) (98 atoms): 1,372 s on 16 vCPUs (Intel Xeon).", "starts for a second search with the learned potential PET-MAD and D3(BJ) (98 atoms): 145 s on 8 vCPUs (AMD EPYC).", "searches for saddles and their ends with a learned potential, and not DFT (98 atoms): 149 s on one shared H100.", "single points on a second search's paths with the learned potential PET-MAD and D3(BJ) (98 atoms): 61 s on 4 vCPUs (AMD EPYC).", "r²SCAN+rVV10 relaxation in VASP, with the learned potential PET-MAD choosing the steps, 7 runs (96 to 98 atoms): 458 to 1,646 s each on 32 vCPUs (AMD EPYC, Intel Xeon).", "r²SCAN+rVV10 search for saddles and their ends in VASP, with the learned potential PET-MAD choosing the steps (98 atoms): 23,206 s on 32 vCPUs (AMD EPYC).", "first guesses at the step's saddles with the learned potential PET-MAD and D3(BJ) (98 atoms): 95 s on 16 vCPUs (Intel Xeon).", "relaxations with a learned potential, and not DFT (96 atoms): 8 s on one shared H100.", "checks of the proposed structures with the learned potential PET-MAD and D3(BJ) (98 atoms): 21 s on 8 vCPUs (AMD EPYC).", "rev-vdW-DF2 single point of a molecule in VASP, after a rough start in RPBE (2 atoms): 48 s on 8 vCPUs (AMD EPYC).", "RPBE single point of a molecule in VASP, after a rough start in RPBE (2 atoms): 24 s on 8 vCPUs (AMD EPYC).", "HSE06-D3(BJ) single point of a molecule in VASP, after a rough start in RPBE (2 atoms): 39 s on 8 vCPUs (AMD EPYC).", "rev-vdW-DF2 single point in VASP, after a rough start in RPBE, 4 runs (96 to 98 atoms): 241 to 935 s each on 16 vCPUs (AMD EPYC).", "RPBE single point in VASP, after a rough start in RPBE, 4 runs (96 to 98 atoms): 190 to 761 s each on 16 vCPUs (AMD EPYC, Intel Xeon).", "HSE06-D3(BJ) single point in VASP, after a rough start in RPBE, 4 runs (96 to 98 atoms): 472 to 7,348 s each on 32 vCPUs (AMD EPYC, Intel Xeon).", "r²SCAN+rVV10 force constants by finite differences in VASP, 4 runs (96 to 98 atoms): 6,721 to 10,768 s each on 32 vCPUs (AMD EPYC, Intel Xeon).", "r²SCAN+rVV10 force constants by finite differences in VASP (2 atoms): 426 s on 8 vCPUs (AMD EPYC)."]}